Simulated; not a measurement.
{"formula": "Na4Ce3PmS8", "space_group": "R-3m", "property": "magnetic ground state among collinear orders", "method": {"name": "r²SCAN", "program": "our DFT code", "known_error": "On compounds of Ce, Yb and the actinides in our tests, it told rightly whether a magnet has a net moment or is an antiferromagnet in 29 of 41, and gave moments to 30 of 43 that have no magnetic order. Its competing phases and elements may have used any of our builds. Put on one zero, their energies agreed within 0.13 meV per atom in nine of ten, but about one magnetic run in fifty ended in another state."}, "notes": ["The moments are spins alone, and a site's is that within a sphere whose radius is about 0.4 of its atom's shortest bond.", "Pm is calculated as trivalent, with its 4f electrons held in the core, so their moment and levels are left out. Its PAW file is pslibrary's, regenerated with an added f projector that was set by agreement with VASP.", "r²SCAN leaves the 4f electron of trivalent Ce at the Fermi level, which can make an insulator a metal. A partly filled 4f shell has several states in r²SCAN, and a calculation can end in one that is up to 0.1 eV per atom above the lowest.", "Beside the open 4f shell of trivalent Ce, Eu or Yb, the gap in r²SCAN usually opens at the 4f levels, and was 4 to 8 times too narrow in our tests on five oxides.", "The moment on Ce is the spin alone, without the orbital moment, which opposes the spin and is usually larger."], "caution": "Some of these results are doubtful; see the notes after them.", "values": {"magnetic_order_without_the_4f_moments_of_Pm": "ferromagnetic", "kind_of_order_is_decided_in_this_method": false, "net_moment_without_the_4f_moments_of_Pm_μB_per_formula_unit": 3.0, "magnetisation_without_the_4f_moments_of_Pm_T": 0.088, "site_moments_without_the_4f_moments_of_Pm_μB": {"Ce": 0.99}, "list_of_orders": [{"order": "parallel spins", "energy_meV_per_magnetic_atom": 0}, {"order": "spins opposed in none of the Ce–Ce pairs at 4.15 Å, all at 7.04 Å and none at 7.19 Å", "energy_meV_per_magnetic_atom": 0.0}, {"order": "spins opposed in 2/3 of the Ce–Ce pairs at 4.15 Å, 1/3 at 7.04 Å and 1/3 at 7.19 Å", "energy_meV_per_magnetic_atom": 0.1}, {"order": "spins opposed in 2/3 of the Ce–Ce pairs at 4.15 Å, 2/3 at 7.04 Å and 1/3 at 7.19 Å", "energy_meV_per_magnetic_atom": 0.2}]}, "structure": {"cell": {"a": 8.3, "c": 19.868}, "sites": [["Na", "3a", 0, 0, 0], ["Na", "9e", 0.5, 0, 0], ["Ce", "9d", 0.5, 0, 0.5], ["Pm", "3b", 0, 0, 0.5], ["S", "6c", 0, 0, 0.2451], ["S", "18h", 0.1653, 0.8347, 0.5781]], "relaxed_in": "r²SCAN", "starting_structure": "a calculated one from the Alexandria database"}, "ground_state": {"method": "r²SCAN", "program": "our DFT code", "energy_above_hull_meV_per_atom": 0}, "notes_on_the_results": {"notes": ["By their coarse meshes of k-points, the list's energies can be several meV off.", "The magnetic order is undecided, since the lowest states are too close to rank with confidence. One of them has opposed spins and no net moment, and the values are for another.", "This is the lowest state found from seven collinear starts. The list's distances and energies, per Ce, are from rougher runs with fewer k-points, on the structure relaxed from parallel spins. With the full k-points, and relaxed only where that promised a gain, the best other state lies within 0.1 meV per Ce of it. The gap depends on the order: in r²SCAN and on the same k-points, another state, with opposed spins and no net moment, has a gap that is 0.06 eV wider. The list leaves out further states, from +0.4 up."]}}